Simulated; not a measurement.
{"material": "amorphous Ge₃₂S₃₇Se₃₁", "family": "selector and phase-change alloys", "design": {"base": "Ge", "second": "Se", "second_percent": 31, "third": "S", "third_percent": 37, "fourth": null, "fourth_percent": 0}, "nominal_atomic_percent": {"Ge": 32.0, "S": 37.0, "Se": 31.0}, "method": "One cell of this glass, which learned potentials quenched from the melt and DFT then relaxed. One cell's values scatter about the glass's. The melts were cooled under a load, which was chosen to bring six trial glasses near their measured densities. So fast a quench leaves more disorder than a real glass has, and the composition may really crystallise or unmix. VASP then calculated the cells in r²SCAN+rVV10 at one k-point, without spin. A cell counts as relaxed if no force is over 0.15 eV/Å. A learned potential proposes how the ions follow a strain or a field, and directions in which it slides are pinned. That can leave one cell's modulus a fifth too high. The moduli are Voigt's averages, an upper bound. Neighbours are counted within 0.4 Å of the sum of their covalent radii but not across four-membered rings, and their means are over the atoms. The mean bond length averages each kind of bond's median. The formation energy is from the elements' crystals and molecules, whose runs had their own cutoff and k-meshes, with no correction. The electrons' responses are plain r²SCAN's. The spectrum is of independent electrons on a finer mesh, with the empty bands raised by HSE06's shift. Tauc's line is fitted where α is 100,000 to 400,000 per cm. The index is at 1550 nm, from that spectrum alone. The index leaves out the defects' absorption, below the Tauc gap or under 0.25 eV in r²SCAN. A nearly gapless cell's index can be a fifth from the others'.", "check_against_measurements": {"summary": "Against measurements on chalcogenide films and glasses, this method's mean error, and its root-mean-square error in a change, were: density 3% low and 4% (32 cases, and 1 with no value); Young's modulus 14% low and 20% (32 cases); index 7% high and 11% (18 cases); dielectric constant κ 4% high and 24% (8 cases, and 2 with no value); Tauc gap 22% low and 29% (27 cases). Over amorphous materials of all sorts, they were 1% high and 2% for 50 bond lengths, and 1% high and 13% for 53 coordination numbers. Between like materials the Tauc gap did no better than predicting no change. There were too few cases to judge dielectric constant κ. No formation energy or thermal conductivity was compared.", "properties": {"density": {"bar": "met", "least_change_taken_as_resolved": "10%"}, "Young's modulus": {"bar": "missed, with an error in a change of 20%, against a bar of 13% and 44% for predicting no change", "least_change_taken_as_resolved": "22%"}, "refractive index": {"bar": "missed, with an error in a change of 11%, against a bar of 3.5% and 22% for predicting no change", "least_change_taken_as_resolved": "13%"}, "mean bond length": {"bar": "missed, with an error in a change of 2.7% among films, against a bar of 2% and 22% for predicting no change", "least_change_taken_as_resolved": "4%"}, "mean coordination number": {"bar": "missed, with an error in a change of 13% (15% among films), against a bar of 10% and 69% for predicting no change", "least_change_taken_as_resolved": "17%"}}, "failed": {"Tauc gap, between like materials": "an error in a change of 29%, against a bar of 9% and 24% for predicting no change"}}, "atoms_in_the_cell": {"Ge": 32, "S": 37, "Se": 31}, "density_g_per_cm3": 3.328, "youngs_modulus_gpa": 14.71, "mean_coordination": 2.62, "mean_bond_length_angstrom": 2.297, "formation_energy_ev_per_atom": -0.222, "static_dielectric_constant": 6.651, "refractive_index": 2.219, "tauc_gap_ev": 1.914, "bulk_modulus_gpa": 9.562, "shear_modulus_gpa": 5.914, "electronic_dielectric_constant": 4.911, "hse06_gap_between_levels_at_gamma_ev": 2.157, "failures": [], "structure_from_the_learned_potential": {"cubic_cell_side_angstrom": 14.347, "positions_angstrom": {"Ge": [[13.967, 5.695, 9.013], [1.659, 0.592, 4.581], [7.269, 11.805, 6.909], [13.396, 3.942, 6.713], [6.64, 8.269, 11.992], [11.899, 5.146, 1.476], [8.563, 7.117, 9.317], [6.715, 10.649, 0.179], [1.602, 8.792, 9.551], [4.25, 4.098, 1.277], [7.09, 1.174, 12.301], [13.304, 2.81, 3.957], [3.813, 2.037, 12.444], [1.319, 11.606, 4.682], [7.032, 3.096, 3.127], [8.297, 9.073, 4.504], [11.191, 14.239, 9.791], [13.833, 10.959, 2.527], [10.411, 12.07, 3.566], [3.427, 8.804, 3.762], [3.962, 2.362, 4.42], [10.397, 0.67, 12.455], [13.067, 9.294, 11.951], [10.142, 7.0, 12.914], [6.236, 6.669, 2.682], [14.334, 7.549, 2.359], [9.637, 13.674, 6.737], [4.386, 6.527, 10.005], [4.334, 14.212, 10.063], [13.422, 11.29, 9.864], [1.354, 6.009, 12.183], [8.742, 0.212, 1.232]], "S": [[10.774, 0.45, 0.285], [13.759, 10.415, 4.682], [10.319, 10.041, 4.509], [3.823, 14.218, 13.197], [5.545, 11.607, 8.355], [2.563, 5.35, 10.283], [3.154, 13.08, 11.63], [10.122, 1.003, 8.167], [7.102, 14.154, 14.133], [0.908, 5.771, 1.39], [11.132, 13.613, 5.027], [1.301, 12.266, 2.55], [13.395, 11.526, 12.089], [13.616, 5.667, 11.164], [0.563, 7.517, 8.073], [5.608, 6.308, 11.853], [9.873, 13.188, 11.265], [12.486, 2.082, 5.918], [0.573, 3.79, 8.306], [7.396, 8.885, 9.987], [5.045, 6.17, 0.853], [5.798, 2.513, 1.398], [12.194, 1.252, 11.266], [8.968, 2.308, 12.062], [3.699, 9.388, 1.634], [8.76, 1.703, 2.943], [6.649, 10.171, 5.502], [5.473, 5.751, 8.167], [11.573, 3.244, 2.603], [5.829, 2.963, 12.466], [0.157, 1.206, 3.012], [5.314, 9.759, 12.904], [0.166, 9.367, 1.096], [8.305, 8.154, 13.468], [7.876, 5.165, 3.016], [0.98, 13.359, 5.99], [2.444, 2.109, 6.034]], "Se": [[10.055, 5.047, 14.324], [0.075, 4.711, 4.729], [6.679, 14.063, 10.497], [13.742, 5.025, 14.337], [11.971, 5.517, 7.701], [3.668, 0.264, 3.357], [7.735, 8.507, 2.235], [1.221, 11.036, 8.897], [3.232, 1.961, 10.151], [1.462, 7.53, 4.209], [7.421, 13.957, 5.964], [12.124, 9.285, 9.799], [8.395, 12.495, 2.413], [3.333, 10.588, 5.359], [3.945, 8.779, 9.418], [12.047, 7.091, 2.84], [9.411, 11.617, 7.892], [4.201, 13.3, 7.873], [12.739, 13.052, 8.489], [8.856, 7.026, 5.611], [1.113, 8.663, 11.905], [10.349, 6.26, 10.684], [5.042, 7.233, 4.648], [11.884, 8.409, 13.781], [11.896, 11.959, 1.697], [9.679, 8.173, 7.489], [6.086, 2.868, 5.285], [3.042, 4.207, 3.273], [7.403, 5.065, 8.922], [2.632, 3.393, 13.99], [4.84, 11.283, 1.696]]}}, "structure_relaxed_by_dft": {"cubic_cell_side_angstrom": 14.379, "positions_angstrom": {"Ge": [[13.92, 5.66, 9.024], [1.655, 0.59, 4.589], [7.301, 11.807, 6.99], [13.39, 3.919, 6.695], [6.593, 8.155, 12.111], [12.05, 5.182, 1.463], [8.552, 7.14, 9.382], [6.86, 10.533, 0.275], [1.506, 8.795, 9.516], [4.286, 4.107, 1.292], [7.143, 1.23, 12.329], [13.36, 2.816, 3.932], [3.866, 2.081, 12.478], [1.316, 11.632, 4.694], [7.058, 3.098, 3.142], [8.247, 9.064, 4.569], [11.218, 14.325, 9.788], [13.856, 11.007, 2.519], [10.39, 12.094, 3.591], [3.439, 8.87, 3.781], [3.997, 2.335, 4.44], [10.466, 0.744, 12.47], [12.987, 9.313, 11.929], [10.14, 6.916, 12.926], [6.225, 6.677, 2.697], [0.043, 7.622, 2.353], [9.675, 13.692, 6.748], [4.308, 6.571, 9.957], [4.413, 14.32, 10.064], [13.399, 11.316, 9.843], [1.345, 6.025, 12.135], [8.845, 0.294, 1.218]], "S": [[10.878, 0.562, 0.273], [13.787, 10.428, 4.666], [10.255, 10.072, 4.552], [3.998, 14.284, 13.188], [5.505, 11.657, 8.377], [2.488, 5.366, 10.174], [3.272, 13.164, 11.636], [10.133, 1.03, 8.146], [7.221, 14.228, 14.141], [1.016, 5.882, 1.371], [11.17, 13.617, 5.04], [1.306, 12.307, 2.561], [13.395, 11.533, 12.081], [13.603, 5.597, 11.184], [0.436, 7.508, 8.065], [5.405, 6.289, 11.857], [9.933, 13.277, 11.303], [12.545, 2.033, 5.875], [0.515, 3.765, 8.312], [7.423, 8.894, 10.179], [5.033, 6.195, 0.86], [5.819, 2.496, 1.418], [12.234, 1.339, 11.233], [9.019, 2.372, 12.059], [3.677, 9.513, 1.667], [8.795, 1.704, 3.003], [6.637, 10.069, 5.734], [5.502, 5.884, 8.151], [11.645, 3.281, 2.576], [5.882, 3.019, 12.534], [0.2, 1.225, 2.982], [5.346, 9.641, 13.138], [0.145, 9.43, 1.055], [8.111, 7.53, 13.632], [7.879, 5.18, 3.025], [0.966, 13.392, 6.004], [2.449, 2.114, 6.043]], "Se": [[10.273, 4.94, 14.287], [0.059, 4.729, 4.729], [6.752, 14.174, 10.503], [13.876, 5.139, 14.343], [11.934, 5.471, 7.691], [3.679, 0.235, 3.377], [7.783, 8.482, 2.267], [1.146, 11.038, 8.836], [3.285, 2.036, 10.178], [1.493, 7.578, 4.227], [7.454, 13.91, 5.942], [12.062, 9.327, 9.764], [8.439, 12.593, 2.359], [3.352, 10.664, 5.378], [3.854, 8.831, 9.431], [12.143, 7.124, 2.843], [9.471, 11.665, 7.961], [4.223, 13.382, 7.881], [12.757, 13.12, 8.492], [8.878, 7.021, 5.664], [1.011, 8.662, 11.871], [10.398, 6.299, 10.659], [5.062, 7.299, 4.669], [11.745, 8.496, 13.754], [11.863, 11.935, 1.722], [9.659, 8.19, 7.544], [6.122, 2.839, 5.315], [3.117, 4.218, 3.312], [7.362, 5.12, 9.005], [2.664, 3.425, 14.031], [5.039, 11.257, 1.811]]}}, "run_times": ["melt and quench on a learned NEP in LAMMPS, and an anneal on PET-MAD-S 1.6, 6 runs (100 atoms): 721 to 1,568 s each on 4 vCPUs (AMD EPYC, Intel Xeon).", "r²SCAN+rVV10 relaxation in VASP, 6 runs (100 atoms): 232 to 3,682 s each on 16 vCPUs (AMD EPYC, Intel Xeon).", "r²SCAN response to a field in VASP, 4 runs (100 atoms): 1,470 to 2,610 s each on 16 vCPUs (AMD EPYC).", "r²SCAN+rVV10 force constants in VASP, 4 runs (100 atoms): 786 to 1,224 s each on 16 vCPUs (AMD EPYC).", "r²SCAN+rVV10 elastic constants in VASP, 6 runs (100 atoms): 800 to 1,277 s each on 16 vCPUs (AMD EPYC, Intel Xeon).", "HSE06 levels in VASP, 4 runs (100 atoms): 157 to 218 s each on 16 vCPUs (AMD EPYC, Intel Xeon).", "r²SCAN optical spectrum in VASP, 4 runs (100 atoms): 610 to 908 s each on 16 vCPUs (AMD EPYC, Intel Xeon)."]}